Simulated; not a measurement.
{"formula": "K2Cu2(SO4)3", "space_group": "P2_12_12_1", "property": "magnetic ground state among collinear orders", "method": {"name": "r²SCAN+U (U = 3 eV on Cu)", "program": "dft", "known_error": "It can choose the wrong order, or give one to a crystal that really has none, and on three antiferromagnets of divalent Cu in our tests, r²SCAN with a U made the strongest coupling 1.3 to 1.9 times the measured one. Its competing phases and elements may have used any of our builds. Put on one zero, their energies agreed within 0.13 meV per atom in nine of ten, but about one magnetic run in fifty ended in another state."}, "notes": ["The moments are spins alone, and a site's is that within a sphere whose radius is about 0.4 of its atom's shortest bond.", "A label such as Cu1 counts that element's sites, in the structure's order.", "In our tests on ten oxides and oxychlorides of divalent Cu, the gap in r²SCAN with a U missed measured ones by 0.4 eV on average, and was from 1.0 too narrow to 0.4 too wide."], "caution": "Some of these results are doubtful; see the notes after them.", "structure": {"cell": {"a": 4.8, "b": 11.917, "c": 18.811}, "sites": [["K", "4a", 0.1789, 0.1296, 0.4088], ["K", "4a", 0.1933, 0.1684, 0.8157], ["Cu", "4a", 0.2394, 0.1138, 0.0522], ["Cu", "4a", 0.2448, 0.4856, 0.3432], ["S", "4a", 0.2082, 0.3797, 0.0471], ["S", "4a", 0.2337, 0.14, 0.5996], ["S", "4a", 0.2445, 0.1182, 0.2184], ["O", "4a", 0.0345, 0.3604, 0.3793], ["O", "4a", 0.0466, 0.3909, 0.8021], ["O", "4a", 0.0652, 0.1141, 0.6646], ["O", "4a", 0.0808, 0.0874, 0.1505], ["O", "4a", 0.1057, 0.8761, 0.4559], ["O", "4a", 0.1649, 0.0382, 0.2729], ["O", "4a", 0.1678, 0.2493, 0.5706], ["O", "4a", 0.1905, 0.7294, 0.5769], ["O", "4a", 0.1806, 0.051, 0.5456], ["O", "4a", 0.1928, 0.6058, 0.4734], ["O", "4a", 0.1881, 0.2339, 0.2368], ["O", "4a", 0.202, 0.5314, 0.595]], "relaxed_in": "r²SCAN+U (U = 3 eV on Cu)", "starting_structure": "a measured one from the Crystallography Open Database"}, "values": {"magnetic_order": "ferrimagnetic", "kind_of_order_is_decided_in_this_method": true, "net_moment_μB_per_formula_unit": 0.0, "site_moments_μB": {"Cu1": 0.74, "Cu2": -0.72, "O1": -0.06, "O2": -0.05, "O3": -0.05, "O5": 0.05, "O8": 0.04, "O9": 0.03}, "list_of_orders": [{"order": "the ground state's order (spins opposed in all of the Cu1–Cu2 pairs at 3.41 Å, all at 3.51 Å, none of the Cu1–Cu1 pairs at 4.49 Å and all of the Cu1–Cu2 pairs at 7.04 Å)", "energy_meV_per_magnetic_atom": -5.8}, {"order": "spins opposed in all of the Cu1–Cu2 pairs at 3.41 Å, all at 3.51 Å, none of the Cu1–Cu1 pairs at 4.49 Å and none of the Cu1–Cu2 pairs at 7.04 Å", "energy_meV_per_magnetic_atom": -5.8}, {"order": "spins opposed in all of the Cu1–Cu2 pairs at 3.41 Å, all at 3.51 Å, half of the Cu1–Cu1 pairs at 4.49 Å and half of the Cu1–Cu2 pairs at 7.04 Å", "energy_meV_per_magnetic_atom": -5.7}, {"order": "parallel spins", "energy_meV_per_magnetic_atom": 0}]}, "ground_state": {"method": "r²SCAN+U", "program": "dft", "energy_above_hull_meV_per_atom": 0}, "notes_on_the_results": {"notes": ["By their coarse meshes of k-points, the list's energies can be several meV off.", "Its opposed Cu moments are equal, as in an antiferromagnet, and it counts as ferrimagnetic only because no symmetry relates their sites. Spins are opposed in all of the Cu1–Cu2 pairs at 3.41 Å and in all at 3.51 Å.", "This is the lowest state found from 39 collinear starts. The list's distances and energies, per Cu, are from rougher runs with fewer k-points, on the structure relaxed from parallel spins. With the full k-points, and relaxed only where that promised a gain, this state lies 5.8 meV per Cu below parallel spins. Relaxing this order promised next to no gain, so its structure is the one to which the parallel start relaxed. The list leaves out further states, from −5.6 up.", "The electrons with a U may settle in several states, and this is the lowest that a search found in this cell."]}}